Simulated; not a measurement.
{"formula": "Ca4Mg3", "space_group": "R-3", "property": "electric field gradients and quadrupole couplings", "method": {"name": "r²SCAN", "program": "dft", "known_error": "In our tests on 74 crystals, 83 quadrupole couplings of various elements lay typically 10% from the measured ones, and within 25% four times in five, though small ones can be far off."}, "notes": ["The gradients are for atoms at rest. Vzz is the tensor's principal value of largest size. A coupling is the size of eQVzz/h, for the isotope's tabulated quadrupole moment Q (Stone, IAEA, INDC(NDS)-0833, 2021). A site's number counts its element's sites in the structure's order."], "caution": "Some of these results are doubtful; see the notes after them.", "values": {"sites": {"Ca1": {"Vzz_1e21_V_per_m2": 0.03}, "Ca2": {"Vzz_1e21_V_per_m2": 0.91, "asymmetry": 0.0, "isotope": "43Ca", "quadrupole_coupling_size_MHz": 0.897, "highest_NQR_line_MHz": 0.192}, "Ca3": {"Vzz_1e21_V_per_m2": 0.36, "asymmetry": 0.57, "isotope": "43Ca", "quadrupole_coupling_size_MHz": 0.359, "highest_NQR_line_MHz": 0.074}, "Mg": {"Vzz_1e21_V_per_m2": -0.44, "asymmetry": 0.59, "Vzz_axis": "at 44° to its shortest bond (to Ca)", "isotope": "25Mg", "quadrupole_coupling_size_MHz": 2.11, "highest_NQR_line_MHz": 0.597}}}, "structure": {"cell": {"a": 15.079, "c": 7.01}, "sites": [["Ca", "3a", 0, 0, 0], ["Ca", "3b", 0, 0, 0.5], ["Ca", "18f", 0.0507, 0.2488, 0.1722], ["Mg", "18f", 0.0486, 0.2325, 0.6768]], "relaxed_in": "r²SCAN", "starting_structure": "a calculated one from the Alexandria database"}, "ground_state": {"method": "r²SCAN", "program": "dft", "energy_above_hull_meV_per_atom": 35, "magnetic_order": "none"}, "notes_on_the_results": {"notes": ["At Ca1, Ca2 and Ca3, a coarser mesh of k-points may change the gradient by up to a quarter, or by 0.04 × 10²¹ V/m² where it is small.", "At Ca1 the asymmetry comes out as 0.00, and 43Ca's coupling and highest NQR line as 0.028 and 0.006 MHz. Only Vzz is given as a value, and it shows only that the gradient is near zero, since in a metal so small a one may be mostly the k-mesh's noise."]}, "run_times": {"this_property": ["r²SCAN single point with electric field gradients, 2 runs (14 atoms): 9 s (250 k-points) and 14 s (490 k-points) on 16 vCPUs (AMD EPYC)."]}}